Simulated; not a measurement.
{"formula": "LaMgPdAg", "space_group": "R3m", "property": "Bader charges", "method": {"name": "r²SCAN, with Bader's analysis of the density", "program": "our DFT code", "known_error": "In our tests on over 100 crystals, our DFT code's and VASP's mean charges of an element differed by 0.01 e in the median, and by about 0.3 e at most, in perchlorates, where our DFT code's match a calculation with all the electrons."}, "notes": ["A Bader charge is not an oxidation state: in a salt it's usually smaller, and in an alloy it also counts how the atoms share the space.", "Our own script averages the atoms' charges, and gives any maximum of the density on a bond between two like atoms of a non-metal or metalloid to those atoms.", "Electrons between the atoms, as in an electride, count as an atom's unless the density has a maximum there."], "values": {"mean_charges_e": {"La": 1.47, "Mg": 1.43, "Pd": -1.71, "Ag": -1.2}, "mean_basin_volumes_Å3": {"La": 23.8, "Mg": 7.9, "Pd": 31.1, "Ag": 29.1}}, "structure": {"cell": {"a": 4.679, "c": 14.553}, "sites": [["La", "3a", 0, 0, 0], ["Mg", "3a", 0, 0, 0.4899], ["Pd", "3a", 0, 0, 0.7907], ["Ag", "3a", 0, 0, 0.2128]], "relaxed_in": "r²SCAN", "starting_structure": "a calculated one from the Alexandria database"}, "ground_state": {"method": "r²SCAN", "program": "our DFT code", "energy_above_hull_meV_per_atom": 31, "magnetic_order": "none"}, "run_times": {"this_property": ["Our DFT code, r²SCAN single point with Bader charges (4 atoms, 2,560 k-points): 30 s on 4 vCPUs (AMD EPYC)."]}}